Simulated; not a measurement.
{"formula": "PtS", "space_group": "P4_2/mmc", "property": "relaxed structure and ground state", "method": {"name": "vdW-DF3-opt2", "program": "VASP 6.6.1", "in_general": "The crystal is relaxed with density functional theory in VASP, a plane-wave PAW code, using vdW-DF3-opt2, a nonlocal van der Waals functional, with spin. DFT starts from a learned potential's guess (PET-MAD or PET-OMat) where that lies near the starting structure, and from the starting structure too where the guess goes far. A few collinear magnetic orders are tried wherever a moment survives, and the relaxation keeps the starting symmetry unless such an order lowers it. All this is at 0 K, for perfectly ordered crystals, without zero-point energy, spin–orbit coupling or a Hubbard U. VASP gives the energies, forces and stresses, and our own optimiser moves the atoms and the cell, with the stress corrected for the finite cutoff."}, "values": {"volume_Å3_per_atom": 18.71, "density_g_per_cm3": 10.08, "formation_energy_eV_per_atom": -0.437, "band_gap_eV": 0.41, "least_direct_gap_eV": 0.41, "magnetic_order": "none"}, "structure": {"cell": {"a": 3.493, "c": 6.134}, "sites": [["Pt", "2c", 0, 0.5, 0], ["S", "2e", 0, 0, 0.25]], "relaxed_in": "vdW-DF3-opt2", "starting_structure": "a measured one from the Crystallography Open Database", "before_relaxation": {"space_group": "P4_2/mmc", "cell": {"a": 3.47, "c": 6.1}, "sites": [["Pt", "2c", 0, 0.5, 0], ["S", "2e", 0, 0, 0.25]]}}, "measured": ["Measured at an unlisted temperature: a = 3.470 Å and c = 6.100 Å (Bannister, Mineralogical Magazine and Journal of the Mineralogical Society, 1932; COD 1011334). Cells that old were often given in kX units, and so may be 0.2% too short. The relaxed volume is 1.9% larger."], "notes_on_the_results": {"notes": ["Relaxed PtS: space group P4_2/mmc, 4 atoms in the primitive cell, 18.71 Å³ per atom, 10.08 g/cm³", "Neighbours: Pt has 4 S at 2.32 Å [PtS₄ square, angles 83 to 97°]. S has 4 Pt at 2.32 Å. The shortest Pt–Pt distance is 3.49 Å.", "Formation energy: −0.437 eV per atom, from fcc Pt (space group Fm-3m) and orthorhombic S₈ (space group Fddd).", "Magnetism: no moments survive from a start with parallel spins.", "Band gap (vdW-DF3-opt2): 0.41 eV, direct, at M."]}, "run_times": {"this_calculation": ["VASP, vdW-DF3-opt2 single point, 3 runs (4 atoms): from 18 s (64 k-points, spin-polarised, light settings) to 37 s (288 k-points) on 16 vCPUs, summing to 85 s.", "The learned potential PET-OMat, finite-difference Hessian to precondition DFT's relaxation (4 atoms): 9 s on 4 vCPUs (AMD EPYC).", "VASP, vdW-DF3-opt2 relaxation (4 atoms, 128 k-points, 3 steps): 45 s on 16 vCPUs (Intel Xeon).", "VASP, vdW-DF3-opt2 single point with band energies (4 atoms, 294 k-points, bands at 178 k-points): 37 s on 16 vCPUs (Intel Xeon).", "Together these used 45 vCPU-minutes."]}}